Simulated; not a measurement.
{"formula": "C4H2Cl2N4O2", "space_group": "C2/c", "property": "point defect", "of": {"defect": "C vacancy", "site": ["C", "8f", 0.1128, 0.4314, 0.1173]}, "method": {"name": "r²SCAN+rVV10 supercell at one k-point, searched from several starting structures in PBEsol, corrected for its size, and set against HSE06's band edges", "program": "VASP 6.6.1, with our DFT code for the band edges and the permittivity, our DFT code for the search for higher spins, and pydefect 0.10.1 for the correction"}, "notes": ["Charges from +2 to −4 were calculated, in a supercell of 112 atoms whose images lie 9.3 Å apart. There, at one mean-value k-point, away from Γ, VASP relaxed 33 defect structures with PBEsol, and then, with r²SCAN+rVV10, the best at each charge that the defect held. A relaxation stops, often at its first step in the second functional, once it is predicted to gain under 4 meV more in the first or 8 meV in the second, and that gain is counted. One that runs out of steps may have up to 50 meV left. The size correction (after Kumagai and Oba) uses a static permittivity of 2.9 to 4.5 by axis. Of the four sites that C has, only three were calculated.", "The remaining notes are on the crystal's structure and ground state.", "In a crystal of molecules, the gap in r²SCAN+rVV10 was typically 35 to 45% narrower than by G₀W₀ in our tests."], "caution": "Some of these results are doubtful; see the notes after them.", "values": {"host_band_gap_eV": 3.5, "stable_charges": [1, 0, -1, -2], "further_charges_may_be_stable": true, "transition_levels": [{"charges": "+1/0", "above_valence_band_eV": 0.76, "below_conduction_band_eV": 2.74}, {"charges": "0/-1", "above_valence_band_eV": null, "below_conduction_band_eV": null}, {"charges": "-1/-2", "above_valence_band_eV": null, "below_conduction_band_eV": null}], "formation_energy_with_fermi_level_at_valence_band_top_eV": {"+1": 0.14, "0": 0.9, "-1": 4.16, "-2": 7.54}, "formation_energy_with_fermi_level_in_mid_gap_eV": 0.9, "growth_for_these_energies": {"chemical_potentials_from_elements_at_0_K_eV": {"C": 0.0}, "in_equilibrium_with": ["the phases into which the crystal would decompose, in its place", "elemental C", "solid C₂Cl₆ from the Materials Project"]}, "unpaired_electrons": {"+1": 1, "0": 0, "-1": 1, "-2": 0}, "capture_of_a_carrier": {"charge_before": 1, "captures": "electron", "zero_phonon_line_eV": 2.74, "relaxation_energy_eV": 0.54, "mean_phonon_energy_meV": 148, "huang_rhys_factor": null, "classical_barrier_to_nonradiative_capture_eV": null, "emission_peak_if_radiative_eV": 2.2, "emission_width_at_300_K_eV": 0.67}}, "structure": {"cell": {"a": 17.511, "b": 6.495, "c": 13.884, "beta": 115.71}, "sites": [["C", "8f", 0.1128, 0.4314, 0.1173], ["C", "8f", 0.1426, 0.3839, 0.6735], ["C", "8f", 0.1639, 0.3381, 0.0718], ["C", "8f", 0.2523, 0.3869, 0.6317], ["H", "8f", 0.0979, 0.0745, 0.0115], ["H", "8f", 0.1874, 0.1211, 0.9858], ["O", "8f", 0.0212, 0.4501, 0.3926], ["O", "8f", 0.022, 0.1569, 0.0758], ["N", "8f", 0.0335, 0.3415, 0.1002], ["N", "8f", 0.148, 0.1618, 0.0195], ["N", "8f", 0.2132, 0.2932, 0.6827], ["N", "8f", 0.2334, 0.4405, 0.0784], ["Cl", "8f", 0.0934, 0.2628, 0.7404], ["Cl", "8f", 0.1593, 0.238, 0.3646]], "relaxed_in": "r²SCAN+rVV10", "starting_structure": "a measured one from the Crystallography Open Database"}, "ground_state": {"method": "r²SCAN+rVV10", "program": "our DFT code", "energy_above_hull_meV_per_atom": 369, "magnetic_order": "none"}, "notes_on_the_results": {"notes": ["Aligned by the mean electrostatic potential, HSE06's valence-band top lies 0.41 eV below r²SCAN+rVV10's, and its conduction-band bottom 0.43 eV above r²SCAN+rVV10's, whose gap is 2.67 eV with the supercell's settings. Unless it is said below, a deep level stays put while those edges move, so its depth changes by that edge's shift.", "At a charge of −2, one Cl atom nearby moves 2.5 Å away from the site, and then has 1 H at 2.44 Å and 1 Cl at 2.90 Å, and 3 atoms have between them formed 1 C–N bond of 1.36 Å and 1 C–C bond of 1.43 Å. At a charge of −1, with one unpaired electron and 84% of the atoms' spin on two N, two C, one Cl and two O, one Cl atom nearby moves 2.7 Å away from the site, and then has 1 H at 2.48 Å, 1 Cl at 2.89 Å and 1 O at 2.98 Å, and 3 atoms have between them formed 1 C–N bond of 1.40 Å and 1 C–C bond of 1.46 Å. At a charge of 0, one O atom nearby moves 1.8 Å towards the site, and then has 1 C at 1.35 Å and 1 N at 1.52 Å, and 4 atoms have between them formed 1 C–N bond of 1.32 Å and 1 C–O bond of 1.35 Å. At a charge of +1, with one unpaired electron and 71% of the atoms' spin on one O and one N, one O atom nearby moves 1.6 Å towards the site, and then has 1 C at 1.37 Å and 1 N at 1.45 Å, and 4 atoms have between them formed 1 C–O bond of 1.37 Å and 1 C–N bond of 1.40 Å.", "By these energies the crystal can't form from Cl₂, H₂, N₂ and O₂ at 1000 K and 1 bar (−1.20 eV for Cl, −0.71 eV for H, −1.03 eV for N and −1.10 eV for O), so, of the growths that its competing phases allow, the one that needs the least of those gases is taken, whether or not it is the best. These energies put the crystal 357 meV per atom above its competing phases of other formulas, so it is taken as level with them, which narrows the chemical potentials' range or fixes them.", "Where a closed shell's last filled and first empty orbitals lay close in energy and were at least partly localised, our DFT code relaxed it in r²SCAN+rVV10 both without spin and as a triplet. For the charge of −2, where they lay 0.19 eV apart, the triplet puts an electron into the conduction band, and so isn't counted as a state of the defect; its total energy is 0.74 eV higher than the closed shell's. No state with opposed spins and no net moment was sought.", "At a charge of +1 the defect can capture an electron from the conduction-band bottom, which frees 2.74 eV. The atoms then move, by 4.0 amu^½ Å in mass-weighted distance, and give 0.54 eV to phonons, so the emission peaks at 2.20 eV. Of that relaxation, 0.10 eV is the correction for the cell's size, mostly for the ions' polarisation beyond it. The motion and its forces are only those within the cell. By the forces that set off that motion, the phonons' mean energy is 148 meV. That makes the band 0.66 eV wide at half its height in the cold, and 0.67 eV at 300 K. The classical barrier to capture and the Huang–Rhys factor are too sensitive to the small forces that were left on the initial structure to be given. Any error in HSE06's gap passes into these energies. Stiff modes rule the phonons' mean energy, and far softer ones the atoms' motion, so a Huang–Rhys factor made from that energy couldn't be trusted. The electron is taken from its band's edge, though by this method it first traps itself in this crystal, by 0.31 eV, which would lower the zero-phonon line by as much. In our tests in GaN, this method's emission peaks were 0.15 to 0.9 eV too low.", "At a charge of +2, 0 and −2 at least one starting structure didn't settle, or rearranged the whole cell, and is left out. It didn't settle on every site, so a lower one may have been missed. At the higher charges, the vacancy's holes can bond the anions around it in many ways. So further starting structures brought those anions together, or moved one towards the empty site. The most promising new structures, if any, were also relaxed in r²SCAN+rVV10, and count where it finds them clearly lower. A still lower one isn't ruled out. That near the conduction-band bottom, and at so high a charge, (−1/−2) may not lie in the gap at all, given the error of the correction for the cell's size.", "This method gives each carrier all of its band edge's move from r²SCAN to HSE06, or none of it, though a carrier may really take a part. Carriers that several atoms near the defect share are given none, which may leave the calculated state too low at a charge of +2 and +1. So the energy at a charge of +2 turns on that, and isn't settled.", "These numbers aren't settled, and are only for information. With the Fermi level at the valence-band top, the formation energy came out at 1.89 eV at a charge of +2.", "No growth is in equilibrium with so unstable a crystal. Its own atoms' chemical potentials are on average 0.36 eV higher than those that are used, and one element's may be many times that, which would shift the formation energies, but not the levels.", "The size correction reaches 1.8 eV, so the energy at a charge of −2 is less sure. The level (0/−1) lies inside r²SCAN's own conduction band, and would leave the gap if it moved with that edge to HSE06's. The level (−1/−2) lies inside r²SCAN's own conduction band, and would leave the gap if it moved with that edge to HSE06's. By this method, the last electron at a charge of −1 and −2 is bound hardly more deeply, if at all, than one that traps itself in the perfect crystal, which gains 0.31 eV with its self-interaction avoided. So it may belong or pass to the host, and those charges may not be stable. The charge −1 is stable by only 0.07 eV, which is within this method's error, so it may not be stable at all. Only the nearest neighbours are listed, so longer bonds may be left out. HSE06 often makes so wide a gap too narrow, by a few tenths of an eV or, in the widest, by over 2 eV, so levels may lie further from one edge or both than is given, and one just inside the true gap may be missed. The edges' error also passes into the formation energies of charged states, and of those with a shallow or localised carrier.", "At one or more charges, the potentials at the distant atoms, on which the correction for the supercell's size is aligned, disagree among themselves. So that correction is unusually uncertain there, and the values that it's likeliest to spoil aren't given.", "The remaining notes are on the crystal's structure and ground state.", "Its volume ends 7% smaller than in the measured structure from which it began. The calculation leaves out thermal and zero-point expansion."], "on_the_method": {"known_error": "This sort of defect wasn't checked systematically, but donors' levels deeper than 0.1 eV were 0.4 eV from measured ones on average, and anion vacancies' 0.6 eV; formation energies were 0.5 eV off for Schottky and Frenkel pairs, nearly all in halides, and a like calculation of neutral oxygen vacancies was 0.8 eV off."}}, "run_times": {"this_property": ["Our DFT code, r²SCAN single point, 2 runs (56 atoms): 17 s (24 k-points) and 31 s (72 k-points) on 16 vCPUs (Intel Xeon).", "Our DFT code, r²SCAN single point with band energies, 4 runs (56 atoms): from 8 s (24 k-points, bands at 10 k-points) to 28 s (24 k-points, bands at 52 k-points) on 16 vCPUs, summing to 70 s.", "Our DFT code, HSE06 single point with band energies (56 atoms, 16 k-points, bands at 2 k-points): 7.0 min on 32 vCPUs (AMD EPYC).", "Our DFT code, r²SCAN DFPT Γ-point phonons, permittivity and Born charges with their ground state (56 atoms, 24 k-points, further k-points of its own for the field's response): 4.6 min on 16 vCPUs (Intel Xeon).", "pydefect, finite-size charge corrections, 32 runs: 2 to 4 s each on 4 vCPUs, summing to 83 s.", "Our DFT code, r²SCAN+rVV10 relaxation of a supercell's atoms, to compare its spins, 2 runs (111 atoms, 1 k-point): 2.9 min (4 steps) and 39 min (spin-polarised, 14 steps) on 4 vCPUs (Intel Xeon).", "Its runs, timed or not, include those on the perfect crystal, and any on an element, but not those behind its hull of competing phases."]}}